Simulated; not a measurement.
{"formula": "Co2Si", "space_group": "Pnma", "property": "Raman spectrum", "method": {"name": "harmonic modes at Γ, from force constants by displacements in r²SCAN", "program": "The DFT code, with our own scripts for the modes and their symmetries", "known_error": "In our tests on 8 metals, half of 23 measured Raman lines were met within 2.1%, but three were 13 to 15% off."}, "notes": ["Only a few kinds of bond are examined in naming a mode's motion, so it may also stretch others.", "The lines' areas aren't calculated.", "Scattering by magnons is left out.", "The k-points can move a metal's low modes far: in our tests a denser mesh raised one by half in one metal, and made a large imaginary one real in another.", "The remaining notes are on the crystal's structure and ground state.", "r²SCAN puts the magnetic metals Cr, Fe and Co too low in energy beside many of their compounds, so one that has been made can seem unstable, most of all where that element is among its competing phases.", "r²SCAN can give a metal moments that are too large, or that the real one lacks, and can choose the wrong order."], "caution": "Some of these results are doubtful; see the notes after them.", "structure": {"cell": {"a": 4.853, "b": 3.705, "c": 6.966}, "sites": [["Co", "4c", 0.0353, 0.25, 0.2211], ["Co", "4c", 0.1726, 0.25, 0.5633], ["Si", "4c", 0.201, 0.25, 0.8961]], "relaxed_in": "r²SCAN", "starting_structure": "a measured one from the Crystallography Open Database"}, "values": {"lines_allowed_by_symmetry": 18, "strongest_line_cm-1": null, "strongest_line_percent_of_area": null, "strongest_line_efficiency_1e-9_per_cm_per_sr": null, "total_efficiency_1e-9_per_cm_per_sr": null, "lines": [{"frequency_cm-1": 138, "symmetry": "Ag", "kinetic_energy_and_motion": "Co 77%, Si 23%"}, {"frequency_cm-1": 173, "symmetry": "Ag", "kinetic_energy_and_motion": "Co 70%, Si 30%"}, {"frequency_cm-1": 175, "symmetry": "B2g", "kinetic_energy_and_motion": "Co 55%, Si 45%"}, {"frequency_cm-1": 183, "symmetry": "B1g", "kinetic_energy_and_motion": "Co 96%"}, {"frequency_cm-1": 183, "symmetry": "B3g", "kinetic_energy_and_motion": "Co 87%"}, {"frequency_cm-1": 202, "symmetry": "Ag", "kinetic_energy_and_motion": "Co 99%"}, {"frequency_cm-1": 209, "symmetry": "B2g", "kinetic_energy_and_motion": "Co 97%"}, {"frequency_cm-1": 217, "symmetry": "B1g", "kinetic_energy_and_motion": "Co 72%, Si 28%"}, {"frequency_cm-1": 223, "symmetry": "B3g", "kinetic_energy_and_motion": "Co 91%"}, {"frequency_cm-1": 243, "symmetry": "Ag", "kinetic_energy_and_motion": "Co 69%, Si 31%"}, {"frequency_cm-1": 247, "symmetry": "B2g", "kinetic_energy_and_motion": "Co 99%"}, {"frequency_cm-1": 292, "symmetry": "B2g", "kinetic_energy_and_motion": "Co 78%, Si 22%"}, {"frequency_cm-1": 323, "symmetry": "Ag", "kinetic_energy_and_motion": "Co 59%, Si 41%; stretches Co–Si"}, {"frequency_cm-1": 326, "symmetry": "B2g", "kinetic_energy_and_motion": "Si 52%, Co 48%; stretches Co–Si"}, {"frequency_cm-1": 379, "symmetry": "B2g", "kinetic_energy_and_motion": "Si 78%, Co 22%; stretches Co–Si"}, {"frequency_cm-1": 392, "symmetry": "Ag", "kinetic_energy_and_motion": "Si 75%, Co 25%; stretches Co–Si"}, {"frequency_cm-1": 421, "symmetry": "B3g", "kinetic_energy_and_motion": "Si 79%, Co 21%; stretches Co–Si"}, {"frequency_cm-1": 425, "symmetry": "B1g", "kinetic_energy_and_motion": "Si 68%, Co 32%; stretches Co–Si"}], "optical_modes_by_where_symmetry_allows_them": {"Raman": "6Ag + 3B1g + 6B2g + 3B3g", "infrared": "5B1u + 2B2u + 5B3u", "neither Raman nor infrared": "3Au"}}, "ground_state": {"method": "r²SCAN", "program": "dft", "energy_above_hull_meV_per_atom": 4, "magnetic_order": "ferromagnetic"}, "notes_on_the_results": {"notes": ["In r²SCAN the crystal has no gap, so any laser would be in resonance.", "A separate calculation of its harmonic spectrum, by frozen waves, found no imaginary mode at its own wavevectors.", "The remaining notes are on the crystal's structure and ground state.", "Learned potentials relaxed some other structures of this formula and put them higher, and DFT didn't calculate them, so one may still be lower."]}, "run_times": {"this_property": ["r²SCAN finite-difference Γ-point phonons with their ground state (12 atoms, 700 k-points, spin-polarised): 15 min on 16 vCPUs (AMD EPYC)."]}}